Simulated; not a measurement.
{"formula": "Pt2SnO6", "space_group": "C2/m", "property": "electronic permittivity and Born charges", "method": {"name": "HSE06 perturbation theory, with the ions held, on the structure from r²SCAN+rVV10", "program": "dft", "known_error": "In our tests of HSE06 on 19 crystals without moments, the electronic permittivity was typically 2% from the measured one, and at worst 35% too low."}, "notes": ["The indices and the reflectance, at normal incidence, hold well below the gap and above the vibrations, and the polarisability is by Clausius and Mossotti's relation. A single permittivity is a mean over directions, and the single index and the reflectance follow from the mean electronic permittivity. The principal indices are listed lowest first, and the birefringence is their spread.", "Tensors have x along a and y in the plane of a and b, and a Born tensor is that of the atom at its site's listed position, with a row for each direction of the field. An element's sites are numbered in the structure's order.", "The structure's stability wasn't tested in HSE06.", "The values leave out spin–orbit coupling.", "The remaining notes are on the crystal's structure and ground state.", "In our tests on compounds of Rh, Ir, Pd, Pt or Au with oxygen or a halogen, the gap in r²SCAN+rVV10 was typically 30 to 50% narrower than HSE06's, which may itself be too wide."], "values": {"electronic_permittivity": 5.5, "refractive_index": 2.35, "principal_refractive_indices": [1.764, 2.535, 2.64], "birefringence": 0.876, "reflectance_below_the_gap": 0.162, "electronic_polarisability_Å3_per_formula_unit": 15.5, "electronic_permittivity_tensor": [[4.92, 0, 1.65], [0, 6.97, 0], [1.65, 0, 4.62]], "born_charges_e": [{"site": "Pt", "mean": 3.15, "tensor": [[2.59, 0, 1.2], [0, 4.8, 0], [1.28, 0, 2.07]]}, {"site": "Sn", "mean": 4.24, "tensor": [[3.95, 0, 1.91], [0, 4.37, 0], [1.62, 0, 4.41]]}, {"site": "O1", "mean": -1.73, "tensor": [[-0.96, 0, -0.62], [0, -2.79, 0], [-0.39, 0, -1.44]]}, {"site": "O2", "mean": -1.68, "tensor": [[-1.39, 0, -0.6], [0, -2.49, 0], [-0.7, 0, -1.16]]}, {"site": "O3", "mean": -1.86, "tensor": [[-2.22, 0, -0.94], [0, -1.7, 0], [-1.0, 0, -1.67]]}]}, "structure": {"cell": {"a": 12.331, "b": 3.149, "c": 5.572, "beta": 92}, "sites": [["Pt", "4i", 0.3331, 0, 0.6625], ["Sn", "2a", 0, 0, 0], ["O", "4i", 0.1658, 0, 0.1089], ["O", "4i", 0.1727, 0, 0.57], ["O", "4i", 0.4928, 0, 0.7556]], "relaxed_in": "r²SCAN+rVV10", "starting_structure": "a calculated one from the Alexandria database"}, "ground_state": {"method": "r²SCAN+rVV10", "program": "dft", "energy_above_hull_meV_per_atom": 116, "magnetic_order": "none"}, "notes_on_the_results": {"notes": ["Light that passes straight through the layers has indices of 2.535 and 2.640, which differ by 0.105."]}, "run_times": {"this_property": ["HSE06 single point (9 atoms, 48 k-points): 8 s on 16 vCPUs (Intel Xeon).", "HSE06 DFPT permittivity and Born charges with their ground state (9 atoms, 48 k-points, further k-points of its own for the field's response): 75 s on 16 vCPUs (Intel Xeon).", "Together these used 22 vCPU-minutes."]}}